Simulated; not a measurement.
{"formula": "NiPtF6", "space_group": "R-3", "property": "infrared spectrum", "method": {"name": "PBEsol+U (U = 6.2 eV on Ni), from the harmonic vibrations at Γ and the Born charges", "program": "dft", "known_error": "In our tests of r²SCAN on 200 measured infrared and Raman lines of 41 crystals, half of the frequencies were within 1.6% and nine in ten within 7%, soft ones worst, but no intensity was compared with a measurement; none of those tests was in PBEsol+U."}, "notes": ["By symmetry, the optical modes are 3Ag + 3Eg, seen in Raman spectra alone; and 4Au + 4Eu, seen in infrared spectra alone.", "The lines are at their harmonic, transverse frequencies. Stability away from Γ wasn't calculated. Only some are described one by one, mostly the strongest. Intensities are areas, averaged over directions and for a mole of the formula as it's written. A relative one has the largest as 100, and is null where symmetry forbids the line. Brackets give the direction of the field that is absorbed. Only the main shares of the kinetic energy are given. A line with no motion named may still stretch bonds.", "The values leave out spin–orbit coupling.", "The remaining notes are on the crystal's structure and ground state.", "In our tests on five chlorides and bromides, the gap in r²SCAN with a U was up to 1.5 eV too narrow. We have tested no fluoride, whose gap may be several eV too narrow.", "With spin–orbit coupling a gap in r²SCAN+U is usually too narrow, so it needn't be nearer the real one than the gap without.", "r²SCAN+U can choose the wrong magnetic order, or give one to a crystal that really has none."], "structure": {"cell": {"a": 4.923, "c": 13.672}, "sites": [["Ni", "3a", 0, 0, 0], ["Pt", "3b", 0, 0, 0.5], ["F", "18f", 0.0062, 0.3499, 0.2492]], "relaxed_in": "r²SCAN+U (U = 2.4 eV on Ni)", "starting_structure": "a measured one from the Crystallography Open Database"}, "values": {"infrared_active_lines": 8, "strongest_line_cm-1": 564, "its_intensity_km_per_mol": 890, "total_intensity_km_per_mol": 1798, "highest_polar_longitudinal_frequency_cm-1": 634, "lines": [{"frequency_cm-1": 147, "symmetry": "Eg", "relative_intensity": null, "raman_active": true, "kinetic_energy": "F 100%"}, {"frequency_cm-1": 200, "symmetry": "Eu (⊥ c)", "relative_intensity": 9, "raman_active": false, "kinetic_energy": "Ni 47%, F 46%"}, {"frequency_cm-1": 203, "symmetry": "Au (∥ c)", "relative_intensity": 9, "raman_active": false, "kinetic_energy": "Ni 64%, F 32%"}, {"frequency_cm-1": 352, "symmetry": "Au (∥ c)", "relative_intensity": 7, "raman_active": false, "kinetic_energy": "F 80%, Ni 18%", "motion": "stretches Ni–F"}, {"frequency_cm-1": 365, "symmetry": "Eu (⊥ c)", "relative_intensity": 18, "raman_active": false, "kinetic_energy": "F 74%, Ni 19%", "motion": "stretches Ni–F"}, {"frequency_cm-1": 562, "symmetry": "Au (∥ c)", "relative_intensity": 58, "raman_active": false, "kinetic_energy": "F 84%, Pt 16%", "motion": "stretches Pt–F"}, {"frequency_cm-1": 564, "symmetry": "Eu (⊥ c)", "relative_intensity": 100, "raman_active": false, "kinetic_energy": "F 85%", "motion": "stretches Pt–F"}, {"frequency_cm-1": 610, "symmetry": "Ag", "relative_intensity": null, "raman_active": true, "kinetic_energy": "F 100%", "motion": "stretches Pt–F"}], "all_absorbing_lines_cm-1": [200, 203, 222, 249, 352, 365, 562, 564], "their_relative_intensities": [9, 9, 1, 1, 7, 18, 58, 100]}, "ground_state": {"method": "r²SCAN+U", "program": "dft", "energy_above_hull_meV_per_atom": 0, "magnetic_order": "ferromagnetic"}, "notes_on_the_results": {"notes": ["Perturbation theory here doesn't take r²SCAN+U with spin, so the crystal was relaxed again in PBEsol+U, with a U of 6.2 eV on Ni. These results are for that crystal, and the structure that is given is the one from which it began. The new cell is 1.3% larger, and its gap on the k-mesh is 2.26 eV.", "The Born charges, as means over directions and each element's atoms, are 2.52 for Ni, 3.06 for Pt and −0.93 for F."]}, "run_times": {"this_property": ["PBEsol+U single point, 2 runs (8 atoms, spin-polarised): 12 s (100 k-points) and 37 s (432 k-points) on 4 vCPUs (AMD EPYC).", "PBEsol+U relaxation (8 atoms, 100 k-points, spin-polarised, 5 steps): 33 s on 4 vCPUs (AMD EPYC).", "PBEsol+U single point with band energies, 3 runs (8 atoms, 432 k-points, spin-polarised): from 25 s (bands at 30 k-points) to 41 s (bands at 138 k-points) on 4 vCPUs (AMD EPYC), summing to 1.7 min.", "PBEsol+U DFPT Γ-point phonons, permittivity and Born charges with their ground state (8 atoms, 196 k-points, 256-point k-mesh for the field's response in a reduced basis, spin-polarised): 98 s on 16 vCPUs (AMD EPYC).", "Together these used 38 vCPU-minutes."]}}